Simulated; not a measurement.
{"step": "MoO2Br2* → MoO2Br* + Br*", "covered_by": "Cl*, 10 in the cell, or 8.1 a nm²", "face": "tetragonal MoSi₂(112)", "about": "Part of a network of reactions for the thermal atomic layer deposition of MoSi2 on itself. The slab was cut from the crystal at rev-vdW-DF2's lattice (a = 3.215, c = 7.867 Å), and is 8.3 Å thick, with its lowest 57% of atoms held and Si outermost. In rev-vdW-DF2 it had the lowest surface energy of 19 endings of 9 low-index faces that aren't polar, each in its smallest cell, at chemical potentials midway between those of the film's equilibria with its two neighbouring solids. In rev-vdW-DF2's tests of this slab with Cl, CO and an adatom, a finer k-mesh than the energies' moved an energy of adsorption by up to 0.02 eV (1.8%), a wider cell (where the site was the same) by 0.03 eV (2.3%), and more held layers by 0.09 eV (7.4%), where the percentages are of those energies' mean size. Its outer atoms shift off their symmetric places, in patterns that lie within 0.02 eV a cell of one another. The film is taken to be this form of the crystal, though it may grow in another, or be amorphous.", "method": "Plane-wave PAW DFT in our DFT code. rev-vdW-DF2 made the structures and vibrations, from starts that learned potentials proposed, and r²SCAN+rVV10, optB88-vdW and RPBE are single points on those structures. optB88-vdW is close kin to rev-vdW-DF2, so their agreement shows little. RPBE has no dispersion, so it binds large fragments too weakly, to the slab and to each other. A star marks what is adsorbed. Energies are electronic, with no zero-point energy unless they say so. PET-MAD ran with D3 dispersion. The slab is Mo24Si60, with its lowest 48 atoms held, in a cell of 1.24 nm² by 27.5 Å, with a dipole correction. Its k-mesh is 2×2 shifted for structures and 3×3 for energies, which are extrapolated from a Gaussian smearing of 0.2 eV. Each energy had a search for lower electronic states. rev-vdW-DF2's also tested for a magnet, and the other methods have spin only where it found one. In a bond or a structure the slab's atoms are marked (s) and the layer's (l), and z is from the slab's highest atom under the layer alone. Atoms count as bonded within 1.22 times the sum of their covalent radii plus 0.1 Å, and hollows of different stacking aren't told apart. Wavenumbers are with the slab held still, so by the reduced mass the stretch of a bond to one of its atoms is too low, by up to about half where that atom is much the lighter. The layer is held still too, so the stretch of a heavy atom's bond to one of its light atoms can be several times too low. The layer's copies are spectators, and whatever the equation names is added to them. Every structure has that same count, which stay whole on the slab but are arranged anew, and its energy is taken against the layer alone, as its own search arranged it, which needn't be the lowest way. What is added can squeeze the spectators into the rest of a small cell, which can cost more than on a wide face at this coverage. Only a metal atom that is added, bare or in a complex, may bond to spectators, and not if one of its ligands is their like. Any other bond to one counts as another species, and so as another step. Whether such a layer would form, or last at a process's temperature, isn't tested here. Each reactant and product is at its lowest found, in a cell of its own with the whole layer. But MoO2Br2* was sought by landing the free molecule, so a lower form may lie behind a barrier. A path may pass through such a form, and the values still count from the given one.", "the_layer_alone_in_rev-vdW-DF2": {"copies_by_their_bonds": {"Cl to 1 Si": 7, "Cl to 1 Mo and 1 Si": 3}, "it_rebuilds_the_face": "It moves atoms of the slab by up to about 1.3 Å."}, "search": "The learned potential PET-MAD began 18 scans and 40 guesses with the bonds half made, tried tops in 112 further arrangements of the spectators, and refined the lowest. Another search began from a low pose of MoO2Br2* that DFT had relaxed, and DFT also tried pulling that apart. DFT tried only the lowest few paths, and a lower one may exist. Moves between sites, of the spectators too, are taken to be faster than the step.", "known_errors": ["Against 15 barriers of small molecules on Ru, Rh, Ir and NiAl, derived from measurements (three are those of functionals that match molecular beams, one of them RPBE), the mean absolute error was 0.41 eV (46% of the mean size) in rev-vdW-DF2, 0.50 (55%) in r²SCAN+rVV10, 0.35 (39%) in optB88-vdW and 0.16 (18%) in RPBE. On average rev-vdW-DF2 put the 7 from the gas 0.56 eV (77%) too low, the 5 splittings on the surface 0.29 eV (31%) too low and the 3 recombinations 0.28 eV (22%) too high. In rev-vdW-DF2, 29 differences between them of over 0.2 eV (0.87 on average) were 58% off, and 86% had the right sign. So rev-vdW-DF2 missed our pass mark (0.2 eV and 25%, with differences under 50% off and 85% right in sign). RPBE met it. Trends between faces are barely tested. No measured case had a halogen, a precursor or a large ligand, or was on Mo or a silicide.", "In all 26 whole reactions that were checked against tabulated enthalpies (of metal halides, carbonyls and RuO₄), all four methods put the way from the gaseous precursor to the film too far uphill, by a mean 1.6 to 1.9 eV a molecule (47% to 57% of the mean size). Their spread doesn't show this error, and how it's shared among the steps is unknown.", "That check is of clean faces. Among spectators only two values were checked, water's binding among O on Ru and CO's barrier to burning among O on Rh (with 0.44 of a layer, against the measured 0.5), and the mean absolute error was 0.18 eV (20% of the mean size) in rev-vdW-DF2, 0.33 (37%) in r²SCAN+rVV10, 0.18 (21%) in optB88-vdW and 0.27 (30%) in RPBE. These are too few for a pass.", "A lower arrangement may exist. A fragment that is no step's reactant has seldom had such a start.", "Of 161 random states and tops on covered faces, a search twice as long from another seed found one lower by over 0.1 eV for 29 (18%), by 1.12 eV at most, and only a higher one for 25. It found one for 1 of the 2 that had none.", "In 14 random cases with no spin in the narrower cells, VASP's r²SCAN+rVV10 gave the saddles' heights over their two ends within 0.008 eV of this program's on average (1.0% of their mean size), and 0.04 eV at worst."], "outcome": "The top is a saddle that was converged on DFT's forces, with a negative curvature along its mode. DFT relaxations from its two sides gave the structures before and after it. Those could stop at 0.05 eV/Å, so either may be a shelf and no true minimum.", "top_above_the_reactants_eV": {"covered": {"rev-vdW-DF2": 1.55, "r²SCAN+rVV10": 1.86, "optB88-vdW": 1.57, "RPBE": 2.84, "range": "1.29 eV, 66% of their mean size (0.31 eV without RPBE)"}, "clean": {"rev-vdW-DF2": 0.11, "r²SCAN+rVV10": -0.08, "optB88-vdW": 0.15, "RPBE": 0.11}}, "top_above_the_free_molecule_eV": {"covered": {"rev-vdW-DF2": 0.69, "r²SCAN+rVV10": 0.65, "optB88-vdW": 0.58, "RPBE": 3.43, "range": "2.85 eV, 213% of their mean size (0.11 eV without RPBE)", "signs": "agree"}, "clean": {"rev-vdW-DF2": -2.93, "r²SCAN+rVV10": -3.42, "optB88-vdW": -2.95, "RPBE": -1.32}}, "rise_of_the_top_from_the_clean_face_eV": {"rev-vdW-DF2": 3.62, "r²SCAN+rVV10": 4.07, "optB88-vdW": 3.53, "RPBE": 4.75, "range": "1.22 eV, 31% of their mean size (0.54 eV without RPBE)", "signs": "agree"}, "rates": {"about": "By transition-state theory, at kT/h over the highest in free energy of the top and the two sides, with no tunnelling, diffusion or count of equivalent paths. Where two fragments meet, a constant is per site, and is to be multiplied by both coverages. The adsorbate's atoms vibrate harmonically on a rigid slab, with imaginary modes and those under 50 cm⁻¹ raised to that, which understates the entropy of what is loosely bound. They leave out the layer's own vibrations and the entropy of its arrangements. The products apart have no energy here, so no rise to them is counted.", "°C": [200, 300, 400], "forward": {"rev-vdW-DF2_zero_point_change_to_the_top_eV": 0.0, "rev-vdW-DF2_prefactor_over_the_top_at_300_°C_per_s": "2.4e+11", "log10_rate_constant_per_s": {"rev-vdW-DF2": [-5.1, -2.3, -0.2], "r²SCAN+rVV10": [-8.4, -5.0, -2.6], "optB88-vdW": [-5.3, -2.4, -0.4], "RPBE": [-18.9, -13.6, -9.9], "range": [13.8, 11.3, 9.7], "range_without_RPBE": [3.3, 2.7, 2.4]}}, "from_the_gas": {"about": "Of an ideal gas that is trapped at every collision, and then either leaves or takes this step, on 15 sites a nm². It assumes a free way to where the path begins, which may be a ready hole in the layer, so the real chance may be orders of magnitude lower.", "collisions_per_site_and_s_at_10_Pa": [4800.0, 4300.0, 4000.0], "log10_chance_per_collision_if_the_way_in_is_free": {"rev-vdW-DF2": [-14.6, -13.1, -12.1], "r²SCAN+rVV10": [-14.1, -12.8, -11.7], "optB88-vdW": [-13.4, -12.1, -11.2], "RPBE": [-43.8, -37.2, -32.6], "range": [30.4, 25.1, 21.4], "range_without_RPBE": [1.2, 1.0, 0.9]}}}, "in_rev-vdW-DF2": {"apart": {"MoO2Br2*": "O to 1 Si; Mo to a spectator's Cl"}, "along_the_path": {"before": {"eV_against_the_top_on_the_structures_mesh": -0.14, "parting_Mo1–Br2_Å": 2.69, "bonded": "Mo to 1 Mo and 2 Si; Br to 1 Si; O to 1 Mo and 1 Si; O to 1 Si; Mo to a spectator's Cl"}, "top": {"eV_against_the_top_on_the_structures_mesh": 0.0, "parting_Mo1–Br2_Å": 3.45, "bonded": "Mo to 1 Mo and 2 Si; Br to 1 Si; O to 1 Mo and 1 Si; O to 1 Si; Mo to a spectator's Cl"}, "after": {"eV_against_the_top_on_the_structures_mesh": 0.0, "parting_Mo1–Br2_Å": 3.73, "bonded": "Mo to 1 Mo and 2 Si; Br to 1 Si; O to 1 Mo and 1 Si; O to 1 Si; Mo to a spectator's Cl"}}, "at_the_top": {"bonds_to_the_slab_Å": {"Mo1–Si(s)": [2.47, 2.85], "Mo1–Mo(s)": [2.78], "Br2–Si(s)": [2.32], "O4–Si(s)": [1.68], "O4–Mo(s)": [2.15], "O5–Si(s)": [1.71]}, "own_bonds_Å": {"Mo1–Br3": 2.49, "Mo1–O4": 2.0, "Mo1–O5": 1.87}, "bader_charge_e": -1.96, "bader_charges_e": {"Mo1": 1.52, "Br2": -0.53, "Br3": -0.38, "O4": -1.36, "O5": -1.21}, "work_function_eV": {"the_layer_alone": 5.7, "with_it": 5.87}, "wavenumbers_cm-1": "29 54 73 94 121 146 169 187 256 262 274 434 539 602 692", "to_the_nearest_spectators_Å": ["Mo1–Cl(l) 2.64", "O5–Cl(l) 2.77", "O4–Cl(l) 2.93"], "structure_Å": "Mo1 0.00 0.00 0.64; Br2 -0.77 3.24 1.54; Br3 -0.20 -0.47 3.07; O4 -0.61 -1.73 -0.17; O5 1.83 0.38 0.79; Mo(s) 0.36 -0.98 -1.94; Si(s) -0.51 1.46 -1.29; Si(s) 2.47 0.10 -0.77; Si(s) -1.03 3.86 -0.68; Si(s) -1.45 -3.18 -0.12; Cl(l) -2.60 0.23 1.05; Cl(l) 2.63 2.99 0.30; Cl(l) -1.41 -3.67 1.87"}}, "notes": ["MoO2Br2* is bound differently on the clean face (Mo to 1 Mo and 3 Si; Br to 1 Si; O to 1 Si (×2)), so the two faces' values are of unlike states.", "Where a top lies below the reactants or the products, the barrier is only the rise to the higher of those.", "In RPBE the reactant lies above the free molecule at this structure, so barriers and rates from that state mean little there."], "doubts": ["Some of these results are doubtful; see the notes after them."], "notes_on_the_results": {"doubts": ["MoO2Br2*, with the layer, moves an atom of the slab by about 1.34 Å, so it doesn't simply lie on the face as that was cut.", "In rev-vdW-DF2 1 of 6 starts of MoO2Br2* didn't stay as they were. The lowest of those bonded to a spectator, or changed or pushed off one, 0.03 eV above the given state.", "In rev-vdW-DF2 3 of 5 starts of MoO2Br2* on the clean face didn't stay as they were. The lowest of those became MoO2* + 2 Br*, 1.08 eV below the given state, which may be short-lived.", "On a rigid slab the saddle has no imaginary mode, so its lowest one is left out of the rates.", "The top, with the layer, moves an atom of the slab by about 1.38 Å, so it doesn't simply lie on the face as that was cut."]}, "run_times": ["a search for a fragment's layers with the learned potential PET-MAD (102 atoms): 1,778 s on 16 vCPUs (AMD EPYC).", "anneals by molecular dynamics, and relaxations with a learned potential, and not DFT (94 atoms): 93 s on one shared H100.", "relaxations with a learned potential, and not DFT (94 atoms): 1 s on one shared H100.", "rev-vdW-DF2 relaxation of a slab in our DFT code, 5 runs (94 atoms): 45 to 419 s each on 16 vCPUs (AMD EPYC, Intel Xeon).", "rev-vdW-DF2 single point on a slab in our DFT code, with a search for lower electronic states, 4 runs (94 to 99 atoms): 84 to 444 s each on 16 vCPUs (AMD EPYC, Intel Xeon).", "a search for a fragment's poses with the learned potential PET-MAD (89 atoms): 1,101 s on 16 vCPUs (AMD EPYC).", "a search for a step's saddles with the learned potential PET-MAD, 3 runs (89 to 99 atoms): 1,097 to 2,678 s each on 16 vCPUs (AMD EPYC).", "a search for a fragment's poses among spectators with the learned potential PET-MAD (99 atoms): 3,410 s on 16 vCPUs (Intel Xeon).", "rev-vdW-DF2 search for a saddle and its ends in our DFT code, with the learned potential PET-MAD choosing the steps, 3 runs (99 atoms): 437 to 1,069 s each on 16 vCPUs (AMD EPYC, Intel Xeon).", "r²SCAN+rVV10 single point on a slab in our DFT code, with a search for lower electronic states, 2 runs (94 to 99 atoms): 274 to 399 s each on 16 vCPUs (Intel Xeon).", "optB88-vdW single point on a slab in our DFT code, with a search for lower electronic states, 2 runs (94 to 99 atoms): 60 to 99 s each on 16 vCPUs (Intel Xeon).", "RPBE single point on a slab in our DFT code, with a search for lower electronic states, 2 runs (94 to 99 atoms): 41 to 131 s each on 16 vCPUs (AMD EPYC, Intel Xeon).", "rev-vdW-DF2 force constants of an adsorbate by finite differences in our DFT code (99 atoms): 1,525 s on 16 vCPUs (Intel Xeon)."]}